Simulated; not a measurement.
{"formula": "LaCuHf2N4", "space_group": "Cmcm", "property": "point defect", "of": {"defect": "Mg on La's site"}, "method": {"name": "HSE06 supercell at one k-point, with the atoms held where r²SCAN left them after a search in PBEsol, and corrected for its size", "program": "VASP 6.6.1, with our DFT code for the band gap and the permittivities, and pydefect 0.10.1 for the correction", "known_error": "Only two deep acceptors' levels were checked, which were 0.06 and 0.13 eV deeper than measured; it binds localised holes less deeply than our study in r²SCAN, by up to 2 eV in the widest gaps."}, "notes": ["Charges from +1 to −1 were calculated, in a supercell of 80 atoms whose images lie 9.9 Å apart. There, at one mean-value k-point, away from Γ, VASP relaxed nine defect structures with PBEsol, and then, with r²SCAN, the best at each charge that the defect held. A relaxation stops, often at its first step in the second functional, once it is predicted to gain under 4 meV more in the first or 8 meV in the second, and that gain is counted. One that runs out of steps may have up to 50 meV left. The size correction (after Kumagai and Oba) uses a static permittivity of 37 to 90 by axis, from our DFT code's perturbation theory with r²SCAN. That functional gives this crystal a direct gap of only 0.50 eV, so the permittivity is a rough one, from a coarse k-mesh that avoids the points of high symmetry.", "Only the nearest neighbours are listed, so longer bonds may be left out."], "caution": "The crystal's structure or ground state is in some doubt; see the notes after the results.", "values": {"host_band_gap_eV": 1.01, "stable_charges": [0, -1], "further_charges_may_be_stable": true, "transition_levels": [{"charges": "0/-1", "above_valence_band_eV": 0.15, "below_conduction_band_eV": 0.86}]}, "structure": {"cell": {"a": 3.302, "b": 10.955, "c": 11.208}, "sites": [["La", "4c", 0, 0.1028, 0.25], ["Cu", "4c", 0, 0.8375, 0.25], ["Hf", "8f", 0, 0.3657, 0.0556], ["N", "4a", 0, 0, 0], ["N", "4c", 0, 0.4417, 0.25], ["N", "8f", 0, 0.2634, 0.6051]], "relaxed_in": "r²SCAN", "starting_structure": "a calculated one from the Alexandria database"}, "ground_state": {"method": "r²SCAN", "program": "our DFT code", "energy_above_hull_meV_per_atom": 38, "magnetic_order": "none"}, "notes_on_the_results": {"notes": ["VASP then ran HSE06 on two of the defect's structures and on the perfect cell, with the atoms held. Those are the states that were stable in r²SCAN or might become so, and the hybrid hasn't tested any other charge. The valence-band top is the perfect cell's highest level, moved by r²SCAN's step from its k-point to the true top, and the gap of 1.0 eV is HSE06's by our DFT code. These values leave out spin–orbit coupling, which hardly changes the ground state's gap.", "As the Fermi level rises through the gap, the defect's charge goes from 0 to −1. (0/−1) lies 0.15 eV above the valence-band top and 0.86 eV below the conduction-band bottom. No positive state was found to be stable in the gap (but no starting structure put a second hole into the first one's distortion).", "Counting from the valence-band top, the study from r²SCAN's energies, in the same gap, has (0/−1) at 0.08 eV. That study's energy at a charge of 0 isn't plain r²SCAN's, whose self-interaction tends to spread a carrier. The trapped hole's energy is taken from its orbital, as calculated in the same structure without that carrier.", "At a charge of −1, it has 5 N at 2.19 to 2.48 Å and 1 Cu at 2.75 Å, where La had 6 N at 2.42 to 2.74 Å and 1 Cu at 2.91 Å (of which 2 N are now 3.50 Å away), and lies 0.8 Å off the site. At a charge of 0, with one unpaired electron and 61% of the atoms' spin on one Cu and two N, it has 5 N at 2.19 to 2.42 Å and 1 Cu at 2.78 Å, where La had 6 N at 2.42 to 2.74 Å and 1 Cu at 2.91 Å (of which 2 N are now 3.51 Å away), and lies 0.9 Å off the site.", "The remaining notes are on the crystal's structure and ground state.", "In r²SCAN, a gap as narrow as this crystal's is often half the real one, or less."]}, "run_times": {"this_property": ["Our DFT code, r²SCAN single point (16 atoms, 48 k-points): 12 s on 4 vCPUs (AMD EPYC).", "Our DFT code, HSE06 single point with band energies (16 atoms, 96 k-points, bands at 2 k-points): 3.9 min on 16 vCPUs (AMD EPYC).", "Our DFT code, r²SCAN single point with band energies (16 atoms, 96 k-points, bands at 4 k-points): 17 s on 4 vCPUs (AMD EPYC).", "Our DFT code, r²SCAN DFPT permittivity and Born charges with their ground state (16 atoms, 40 k-points): 3.6 min on 16 vCPUs (AMD EPYC).", "Our DFT code, r²SCAN DFPT Γ-point phonons with their ground state (16 atoms, 40 k-points): 23 min on 16 vCPUs (AMD EPYC).", "pydefect, finite-size charge corrections, 15 runs: 2 to 4 s each on 4 vCPUs, summing to 39 s.", "Its runs, timed or not, include those on the perfect crystal, and the semilocal search for the defect's structures."]}}